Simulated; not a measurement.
{"formula": "FrFeBr4", "space_group": "P2_1/c", "property": "electric field gradients and quadrupole couplings", "method": {"name": "r²SCAN+U+rVV10 (U = 2.5 eV on Fe)", "program": "dft", "known_error": "In our tests on 74 crystals, none a known magnet or with a U, 83 quadrupole couplings lay typically 10% from the measured ones, but small ones can be far off, and in four salts with nearly degenerate d orbitals Fe's Mössbauer splittings were mostly 1.6 to 3 times too large."}, "notes": ["The gradients are for atoms at rest. Vzz is the tensor's principal value of largest size. A coupling is the size of eQVzz/h, for the isotope's tabulated quadrupole moment Q (Stone, IAEA, INDC(NDS)-0833, 2021). A site's number counts its element's sites in the structure's order.", "We haven't compared a gradient at Fr with measurement, so the known error doesn't cover it.", "The gradients are those of the magnetic state, whose order, uneven filling of the orbitals or slight distortion can give a site a gradient or an asymmetry that the structure's symmetry forbids. Where it makes a site's atoms differ, the largest is given. An NQR line leaves out the hyperfine field of that order, which would split it.", "The values leave out spin–orbit coupling.", "The remaining notes are on the crystal's structure and ground state.", "Nearly all the compounds of Fr from which the hull is built are copies of like elements' compounds, so a missing competing phase is likelier than usual.", "In our tests on five chlorides and bromides, the gap in r²SCAN with a U was up to 1.5 eV too narrow.", "r²SCAN+U+rVV10 can choose the wrong magnetic order, or give one to a crystal that really has none."], "caution": "Some of these results are doubtful; see the notes after them.", "values": {"sites": {"Fr": {"Vzz_1e21_V_per_m2": 2.76, "asymmetry": 0.94}, "Fe": {"Vzz_1e21_V_per_m2": -1.45, "asymmetry": 0.6}, "Br1": {"Vzz_1e21_V_per_m2": 20.3, "asymmetry": 0.18, "Vzz_axis": "towards a neighbouring Fe", "isotope": "79Br", "quadrupole_coupling_size_MHz": 151, "highest_NQR_line_MHz": 76.0}, "Br2": {"Vzz_1e21_V_per_m2": 21.2, "asymmetry": 0.1, "Vzz_axis": "towards a neighbouring Fe", "isotope": "79Br", "quadrupole_coupling_size_MHz": 158, "highest_NQR_line_MHz": 79.3}, "Br3": {"Vzz_1e21_V_per_m2": 21.0, "asymmetry": 0.02, "Vzz_axis": "towards a neighbouring Fe", "isotope": "79Br", "quadrupole_coupling_size_MHz": 156, "highest_NQR_line_MHz": 78.2}, "Br4": {"Vzz_1e21_V_per_m2": 21.1, "asymmetry": 0.24, "Vzz_axis": "towards a neighbouring Fe", "isotope": "79Br", "quadrupole_coupling_size_MHz": 158, "highest_NQR_line_MHz": 79.6}}}, "structure": {"cell": {"a": 6.641, "b": 17.277, "c": 7.722, "beta": 105.06}, "sites": [["Fr", "4e", 0.1896, 0.1351, 0.2853], ["Fe", "4e", 0.1906, 0.6266, 0.7974], ["Br", "4e", 0.1737, 0.1489, 0.7867], ["Br", "4e", 0.2811, 0.5557, 0.5701], ["Br", "4e", 0.2694, 0.5532, 0.0647], ["Br", "4e", 0.3593, 0.7469, 0.8535]], "relaxed_in": "r²SCAN+U+rVV10 (U = 2.5 eV on Fe)", "starting_structure": "a guess, made by putting other elements into another crystal's structure, with its cell estimated from like compounds, by learned potentials and a fit to DFT's volumes"}, "ground_state": {"method": "r²SCAN+U+rVV10", "program": "dft", "energy_above_hull_meV_per_atom": 0, "magnetic_order": "antiferromagnetic"}, "notes_on_the_results": {"notes": ["By Löwdin's projections, Br2's p orbital along the axis of Vzz holds 1.71 electrons, and the two across it 1.90 each on average; Br3's p orbital along the axis of Vzz holds 1.72 electrons, and the two across it 1.91 each on average; Br4's p orbital along the axis of Vzz holds 1.72 electrons, and the two across it 1.90 each on average. These counts move charge from anions to cations, so they compare only between sites with like neighbours, and to about 0.03 electron. In our tests an imbalance of under 0.2 electron followed the gradient poorly.", "Where the asymmetry is near 1, Vzz's sign and axis say little."]}, "run_times": {"this_property": ["r²SCAN+U+rVV10 single point with electric field gradients (48 atoms, 40 k-points, spin-polarised): 8.3 min on 16 vCPUs (Intel Xeon).", "r²SCAN+U+rVV10 single point (48 atoms, 40 k-points, spin-polarised): 3.1 min on 32 vCPUs (AMD EPYC).", "Together these used 3.9 vCPU-hours."]}}